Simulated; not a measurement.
{"material": "P4₂/mnm RuO₂(110) on P4/mmm TiAl(001)", "family": "joints between two conductors", "design": {"substrate": "TiAl", "film": "RuO2", "fit": 1}, "method": "One abrupt interface between two stoichiometric slabs in vacuum, at 0 K, with the film strained to the substrate. Each crystal was relaxed beforehand in r²SCAN+rVV10 in VASP. The learned potential PET-MAD ranked its faces and endings, and with D3 chose the arrangement, and but for a ferromagnet set the film's thinning and inner displacements and each slab's far face, which DFT holds as they are. r²SCAN+rVV10 in our DFT code (PAW, 480 eV, dipole correction) relaxed up to 6 Å on each side of the interface, and the same atoms of each slab alone, for up to three pairs of endings. The values are those of the pair with the highest work of separation less what its two cuts cost in the potential.", "check_against_measurements": {"summary": "The works were compared with published values for 30 pairs. The 6 pairs of solid elements, whose values rest on estimated surface energies, were 0.27 J/m² off (root mean square), but the 24 of a metal on a carbide, nitride or boride, mostly measured as liquid drops and then raised by 28% (the median by which the solid metals' calculated surface energies exceed their liquids' measured surface tensions), were 1.3 J/m² too high on average, and their differences hardly beat predicting none (1.15 against 1.26 J/m²). The work functions of 41 faces, nearly all of elements, were 0.31 eV off, and 0.11 eV too low on average. Works between other compounds, and the distance, are unchecked. About a fifth of the library was added after this comparison: most of its magnets, ordered alloys and semimetals, every crystal of over 24 atoms, and those with Pr, Nd or a noble gas.", "properties": {"work of separation": {"bar": "missed, with an error in a change of 1.18 J/m², against a bar of 0.45 and 1.44 for predicting no change", "least_change_taken_as_resolved": "1.45 J/m²"}, "contact potential": {"bar": "missed, with an error in a change of 0.41 eV, against a bar of 0.30 and 0.82 for predicting no change", "least_change_taken_as_resolved": "0.45 eV"}}}, "warnings": ["Nothing tests whether the two crystals would react, or whether this interface could be grown. Other faces, endings or oxygen contents can give very different values."], "caution": "Some of these results are doubtful; see the notes after them.", "substrate": {"formula": "TiAl", "space_group": "P4/mmm", "lattice_lengths_A": [2.806, 2.806, 4.061], "face": "(001)", "cells_in_the_ending": 1, "outer_planes_before_relaxing": "Ti, Al at 2.0 Å", "bare_work_function_eV": 4.71}, "film": {"formula": "RuO2", "space_group": "P4_2/mnm", "lattice_lengths_A": [4.469, 4.469, 3.11], "face": "(110)", "cells_in_the_ending": 1, "outer_planes_before_relaxing": "O, Ru₂O₂ at 1.2 Å, O at 2.5 Å", "bare_work_function_eV": 5.48}, "fit": "2 cells of RuO₂(110) on 5 of TiAl(001), with [1-10] along [120], in 39.4 Å² and 78 atoms; the film is strained by +0.9% and −0.7% in the plane and −0.1% along its normal", "values": {"work_of_separation_J_per_m2": 6.55, "shortest_distance_across_A": 1.83, "contact_potential_eV": 0.78}, "standard_errors": {}, "definitions": {"work_of_separation_J_per_m2": "The energy to part the interface into two relaxed slabs, with the film still strained.", "shortest_distance_across_A": "The shortest distance between an atom of the substrate and one of the film.", "contact_potential_eV": "The film's work function less the substrate's, on the bare faces that join."}, "search": ["the learned potential PET-MAD, with D3's dispersion, relaxed 32 placings of 2 pairs of endings, and has a work of separation of 6.52 J/m² for this one", "TiAl ends, before relaxing and in one cell of its face, in Ti, Al at 2.0 Å", "RuO₂ ends, before relaxing and in one cell of its face, in O, Ru₂O₂ at 1.2 Å, O at 2.5 Å"], "other_endings": [], "bonding": "shortest distance across 1.83 Å (O–Al, the film's atom first); contacts within 1.17 times their covalent radii and 0.7 Å of both atoms' shortest: O–Al 2.5 per nm² at 1.83 Å, O–Ti 35.6 per nm² at 1.85–2.64 Å, Ru–Ti 17.8 per nm² at 2.42–2.68 Å", "structure": {"cell_A": [[2.806, 5.612, 0.0], [-5.612, 2.806, 0.0], [0.0, 0.0, 36.0]], "symbols": "Al Ti Al Ti Al Ti Al Ti Al Ti Al Ti Al Ti Al Ti Al Ti Al Ti Al Ti Al Ti Al Ti Al Ti Al Ti O Ru Ru O O O O Ru Ru O O O O Ru Ru O O O O Ru Ru O O O O Ru Ru O O O O Ru Ru O O O O Ru Ru O O O O Ru Ru O O O", "substrate_atoms": 30, "positions_from_the_learned_potential_A": [[-1.41, 4.21, 6.54], [-2.81, 2.81, 8.45], [-1.4, 4.21, 10.49], [-2.8, 2.81, 12.56], [-1.37, 4.29, 14.54], [-2.7, 2.72, 16.24], [-1.41, 7.02, 6.54], [-2.81, 5.61, 8.45], [-1.4, 7.02, 10.49], [-2.81, 5.63, 12.49], [-1.54, 7.04, 14.55], [-2.94, 5.48, 16.66], [-4.21, 4.21, 6.54], [2.8, 5.61, 8.45], [-4.21, 4.21, 10.49], [2.8, 5.61, 12.48], [-4.23, 4.25, 14.48], [-5.5, 3.0, 17.04], [1.4, 4.21, 6.54], [-0.0, 2.81, 8.45], [1.4, 4.21, 10.49], [0.01, 2.81, 12.47], [1.35, 4.17, 14.58], [-0.05, 3.22, 16.97], [-1.41, 1.4, 6.54], [-0.0, 5.61, 8.45], [-1.4, 1.4, 10.49], [-0.01, 5.59, 12.51], [-1.33, 1.34, 14.32], [-0.13, 5.81, 16.71], [-2.05, 6.32, 29.46], [-3.44, 3.51, 28.2], [-0.64, 5.61, 28.38], [-2.57, 1.74, 28.34], [-1.51, 3.87, 28.34], [-2.04, 6.31, 27.09], [-3.45, 3.51, 26.33], [-2.05, 6.31, 25.16], [-2.05, 2.8, 25.13], [-1.18, 4.53, 25.14], [-0.1, 6.69, 25.14], [-3.45, 3.51, 23.91], [-2.05, 6.31, 23.21], [-3.44, 3.52, 21.97], [-0.65, 5.61, 21.97], [-2.6, 1.73, 21.97], [-1.5, 3.9, 22.03], [-2.05, 6.26, 20.72], [-3.34, 3.66, 20.04], [-1.91, 6.41, 18.67], [-1.87, 2.89, 18.86], [-0.99, 4.62, 18.37], [0.04, 6.79, 18.6], [-3.44, 3.69, 17.61], [0.76, 4.91, 29.46], [-0.64, 2.1, 28.2], [-3.45, 7.02, 28.38], [-5.38, 3.15, 28.34], [-4.32, 5.27, 28.34], [0.76, 4.91, 27.09], [-0.64, 2.1, 26.33], [0.76, 4.91, 25.16], [-4.85, 4.21, 25.13], [-3.99, 5.93, 25.14], [-2.91, 8.09, 25.14], [-0.64, 2.1, 23.91], [0.76, 4.91, 23.21], [-0.65, 2.11, 22.04], [-3.44, 7.01, 21.96], [-5.38, 3.13, 21.95], [-4.31, 5.3, 22.01], [0.73, 4.92, 20.74], [-0.61, 2.24, 20.12], [0.93, 5.0, 18.75], [0.72, 1.57, 18.96], [-3.95, 6.0, 18.42], [-2.77, 8.16, 18.98], [-1.24, 1.36, 16.17]], "relaxed_positions_A": [[-1.41, 4.21, 6.54], [-2.81, 2.81, 8.45], [-1.4, 4.21, 10.49], [-2.79, 2.8, 12.56], [-1.36, 4.29, 14.53], [-2.7, 2.72, 16.21], [-1.41, 7.02, 6.54], [-2.81, 5.61, 8.45], [-1.4, 7.02, 10.49], [-2.82, 5.63, 12.5], [-1.54, 7.03, 14.56], [-2.92, 5.44, 16.65], [-4.21, 4.21, 6.54], [2.8, 5.61, 8.45], [-4.21, 4.21, 10.49], [2.8, 5.61, 12.48], [-4.22, 4.23, 14.48], [-5.51, 2.91, 16.98], [1.4, 4.21, 6.54], [-0.0, 2.81, 8.45], [1.4, 4.21, 10.49], [0.02, 2.8, 12.47], [1.36, 4.15, 14.6], [0.01, 3.24, 17.16], [-1.41, 1.4, 6.54], [-0.0, 5.61, 8.45], [-1.4, 1.4, 10.49], [-0.02, 5.59, 12.52], [-1.34, 1.34, 14.33], [-0.16, 5.82, 16.67], [-2.03, 6.37, 29.46], [-3.43, 3.56, 28.2], [-0.63, 5.67, 28.38], [-2.56, 1.79, 28.34], [-1.49, 3.92, 28.34], [-2.03, 6.37, 27.09], [-3.44, 3.56, 26.33], [-2.03, 6.36, 25.16], [-2.03, 2.86, 25.13], [-1.17, 4.58, 25.14], [-0.09, 6.74, 25.14], [-3.44, 3.56, 23.91], [-2.03, 6.36, 23.21], [-3.43, 3.57, 21.98], [-0.63, 5.66, 21.96], [-2.58, 1.77, 21.97], [-1.48, 3.95, 22.03], [-2.03, 6.31, 20.74], [-3.35, 3.69, 20.08], [-1.9, 6.44, 18.61], [-1.87, 2.87, 18.87], [-1.03, 4.63, 18.31], [0.03, 6.81, 18.57], [-3.45, 3.65, 17.62], [0.77, 4.97, 29.46], [-0.62, 2.15, 28.2], [-3.44, 7.07, 28.38], [-5.37, 3.2, 28.34], [-4.3, 5.32, 28.34], [0.78, 4.96, 27.09], [-0.63, 2.16, 26.33], [0.78, 4.96, 25.16], [-4.84, 4.26, 25.13], [-3.97, 5.99, 25.14], [-2.89, 8.14, 25.14], [-0.63, 2.15, 23.91], [0.77, 4.96, 23.21], [-0.63, 2.17, 22.04], [-3.43, 7.06, 21.96], [-5.38, 3.17, 21.97], [-4.29, 5.36, 22.02], [0.74, 4.94, 20.75], [-0.62, 2.24, 20.13], [0.92, 5.01, 18.7], [0.69, 1.59, 18.94], [-3.93, 6.01, 18.39], [-2.78, 8.18, 18.9], [-1.23, 1.4, 16.15]], "largest_force_eV_per_A": 0.074}, "notes_on_the_results": {"known_limit": "The crystals have begun to react or mix, which the values include, where atoms have lost at least half of their shortest bonds to their own crystal and are bonded to the other: 1 O of RuO₂ (from Ru to Al).", "warnings": ["The interface has rearranged, moving an atom of O in RuO₂ by 1.7 Å. The work includes that, and another search could end elsewhere."]}, "run_times": ["structure search with the learned potential PET-MAD and D3 (78 atoms): 146 s on 16 vCPUs (AMD EPYC).", "r²SCAN+rVV10 relaxation of a slab in our DFT code, 3 runs (30 to 78 atoms): 37 to 323 s each on 16 vCPUs (AMD EPYC).", "r²SCAN+rVV10 single point of a slab in our DFT code, 3 runs (30 to 78 atoms): 27 to 138 s each on 16 vCPUs (AMD EPYC)."]}